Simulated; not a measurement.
{"formula": "Pb0.75Sn0.25O", "space_group": "P4/nmm", "property": "random alloy", "of": {"alloy": "Pb1-xSnxO", "x": 0.25}, "method": {"name": "r²SCAN+rVV10 on a special quasirandom cell of 128 atoms, at 0 K and without the entropy of mixing; the gap is HSE06's without spin–orbit coupling, self-consistent on one k-point, plus what a dense mesh adds in the end members, and with degenerate band edges averaged", "program": "The DFT code, and icet 4.0 for the arrangement", "known_error": "In our tests on 150 semiconductors to which it gave 1 to 4 eV, HSE06 missed the measured gap by 0.3 eV on average, and was up to about 1 eV too narrow in ionic ones."}, "notes": ["The distances are means over each shared site's 4 nearest atoms.", "The formation energy is relative to fcc Pb, grey Sn and O₂ molecules."], "structure": {"origin_choice": 2, "cell": {"a": 3.929, "c": 4.985}, "sites": [[{"Pb": 0.75, "Sn": 0.25}, "2c", 0.25, 0.25, 0.2359], ["O", "2a", 0.75, 0.25, 0]], "relaxed_in": "r²SCAN+rVV10", "starting_structure": "one between the relaxed PbO and SnO, both begun in the structure of PbO, which is a measured one from the Crystallography Open Database"}, "values": {"band_gap_eV": 1.24, "band_gap_with_spin_orbit_eV": 1.19, "gap_type": "indirect", "valence_top_at": "Γ", "conduction_bottom_at": "M", "least_direct_gap_at_the_points_calculated_eV": 2.78, "bowing_at_this_x_eV": null, "end_members_gaps_in_this_structure_eV": {"PbO": 1.89, "SnO": 0.27}, "mixing_energy_meV_per_atom": -10.7, "interaction_parameter_eV_per_shared_site": -0.114, "formation_energy_eV_per_atom": -1.321, "density_g_per_cm3": 8.68, "volume_Å3_per_atom": 19.23, "volume_above_vegards_law_percent": 0.5, "mean_nearest_neighbour_distances_Å": {"Pb–O": 2.32, "Sn–O": 2.19}}, "ground_state": {"method": "r²SCAN+rVV10", "program": "dft", "energy_above_hull_meV_per_atom": 63}, "notes_on_the_results": {"notes": ["The gap with spin–orbit coupling is HSE06's, less the 0.05 eV that the coupling takes from r²SCAN+rVV10's gap in this cell.", "The bowing has no value, since SnO's gap is so narrow that its bands may be inverted. Taken as they stand, the gaps would give 1.28 eV.", "Among measured and predicted phases the hull is of Pb2SnO4 (P4_2/mbc) and Pb, and lies 74 meV per atom below the end members in this structure, from which the mixing energy is taken.", "The structure is the supercell's average, in PbO's symmetry, and the atoms lie up to 0.14 Å from its sites. A learned potential took the relaxation's first steps, and DFT finished it."]}, "run_times": {"this_property": ["r²SCAN+rVV10 single point, 2 runs (4 atoms): 2 s (72 k-points) and 3 s (96 k-points, spin-polarised) on 4 vCPUs (AMD EPYC).", "r²SCAN+rVV10 relaxation, 3 runs (4 atoms): from 3 s (108 k-points, 4 steps) to 4 s (490 k-points, 2 steps) on 4 vCPUs (AMD EPYC), summing to 11 s.", "r²SCAN+rVV10 single point with band energies, 2 runs (4 atoms, 108 k-points): 3 s (bands at 13 k-points) and 5 s (bands at 89 k-points) on 4 vCPUs (AMD EPYC).", "r²SCAN+rVV10+SOC single point with band energies (4 atoms, 72 k-points, bands at 13 k-points): 3 s on 4 vCPUs (AMD EPYC).", "The learned potential PET-MAD, first guess at the structure, which DFT may not use (4 atoms): 8 s on 4 vCPUs (Intel Xeon).", "r²SCAN+rVV10 single point, 5 runs (4 atoms): from 3 s (192 k-points, light settings) to 7 s (108 k-points, spin-polarised) on 4 vCPUs (AMD EPYC), summing to 24 s.", "r²SCAN+rVV10 relaxation, 3 runs (4 atoms): from 5 s (588 k-points, 2 steps) to 6 s (588 k-points, 6 steps) on 4 vCPUs (AMD EPYC), summing to 17 s.", "r²SCAN+rVV10 relaxation (128 atoms, 2×2×2 k-mesh, 7 steps): 5.8 min on 16 vCPUs (Intel Xeon).", "r²SCAN+rVV10 single point with band energies, 4 runs (4 atoms): from 3 s (320 k-points, bands at 12 k-points) to 5 s (320 k-points, bands at 175 k-points) on 4 vCPUs (AMD EPYC), summing to 14 s.", "r²SCAN+rVV10 single point with band energies, 2 runs: 3 s (4 atoms, 320 k-points, bands at 899 k-points) and 22 s (128 atoms, 1 k-point, bands at 3 k-points) on 16 vCPUs (AMD EPYC).", "The learned potential PET-MAD, relaxations of the shaken end members, with the choice of their supercell (128 atoms): 71 s on 4 vCPUs (Intel Xeon).", "HSE06 single point with band energies, 4 runs (4 atoms, bands at 3 k-points): from 4 s to 15 s (both of those: 216 k-points) on 16 vCPUs, summing to 37 s.", "icet and the learned potential PET-MAD, search for a special quasirandom structure, and its relaxation to start DFT from (128 atoms): 86 s on 4 vCPUs (Intel Xeon).", "r²SCAN+rVV10+SOC single point with band energies, 2 runs (4 atoms, 32 k-points, bands at 3 k-points): 5 s each on 4 vCPUs (AMD EPYC).", "r²SCAN+rVV10+SOC single point with band energies (128 atoms, 1 k-point, bands at 2 k-points): 3.8 min on 16 vCPUs (Intel Xeon).", "HSE06 single point with unfolded bands (128 atoms, 1 k-point, bands at 3 k-points): 80 min on 32 vCPUs (Intel Xeon).", "Together these used 46 vCPU-hours.", "Of these, the runs added for a random alloy's supercell (methods run: r²SCAN+rVV10, a learned potential, HSE06, r²SCAN+rVV10+SOC) used 46 vCPU-hours.", "A calculation may also rest on runs that weren't added for it.", "Its runs, timed or not, include those on its pure end members."]}}